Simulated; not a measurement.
{"formula": "Mg2In8Sn", "space_group": "C2/m", "property": "relaxed structure and formation energy", "method": {"name": "r²SCAN", "program": "dft", "known_error": "On alloys and other crystals with few anions or none in our tests, it missed measured formation enthalpies by 0.05 eV per atom and volumes by 1.5% on average. Its competing phases and elements may have used any of our builds. Put on one zero, their energies agreed within 0.13 meV per atom in nine of ten, but about one magnetic run in fifty ended in another state."}, "notes": ["The hull is built from a list of measured and predicted phases of these elements, in the same method. Most of those were relaxed by a learned potential and then loosely by DFT, which in a few left the potential's cell as it was.", "The states at the Fermi level are averaged over about 0.1 eV.", "A label such as In1 counts that element's sites, in the structure's order.", "The formation energy is relative to hcp Mg, tetragonal In and grey Sn.", "Our list of phases has no other structure of this formula, so none was compared.", "r²SCAN puts grey tin, the reference for Sn, about 0.1 eV per atom too far below white tin, the metal (against the real difference in Mehl et al., arXiv:2010.07168). So a metal's formation energy can be about 0.1 eV too high for each Sn atom, as our fit to measured intermetallics also finds, with a wide scatter. That changes its energy above the hull only where elemental Sn is a competing phase."], "caution": "Some of these results are doubtful; see the notes after them.", "structure": {"cell": {"a": 21.257, "b": 4.505, "c": 6.325, "beta": 107.87}, "sites": [["Mg", "4i", 0.2971, 0, 0.1935], ["In", "4i", 0.1145, 0, 0.4663], ["In", "4i", 0.1434, 0, 0.9985], ["In", "4i", 0.2896, 0, 0.6697], ["In", "4i", 0.4567, 0, 0.2668], ["Sn", "2a", 0, 0, 0]], "relaxed_in": "r²SCAN", "before_relaxation": {"source": "a calculated one from the Alexandria database", "space_group": "C2/m", "cell": {"a": 19.206, "b": 4.626, "c": 7.187, "beta": 111.96}, "sites": [["Mg", "4i", 0.3112, 0, 0.264], ["In", "4i", 0.1025, 0, 0.4627], ["In", "4i", 0.1534, 0, 0.9721], ["In", "4i", 0.2975, 0, 0.6873], ["In", "4i", 0.4748, 0, 0.2693], ["Sn", "2a", 0, 0, 0]]}}, "values": {"formation_energy_eV_per_atom": -0.019, "energy_above_hull_meV_per_atom": 67, "cohesive_energy_eV_per_atom": 2.37, "band_gap_eV": 0.0, "states_at_fermi_level_per_eV_per_atom": 0.43, "unenhanced_sommerfeld_coefficient_mJ_per_K2_per_mol_of_atoms": 1.01, "density_g_per_cm3": 6.25, "volume_Å3_per_atom": 26.21, "magnetic_order": "none", "formation_energy_with_spin_orbit_eV_per_atom": -0.02, "band_gap_with_spin_orbit_eV": 0.0, "states_at_fermi_level_with_spin_orbit_per_eV_per_atom": 0.43, "dimensions_of_bonding": 3, "is_polar": false, "nearest_neighbours_Å": {"In–In": 2.96, "Mg–In": 3.01, "In–Sn": 3.05}, "neighbours": {"Mg": "10 In at 3.01 to 3.28 Å and 2 Mg at 3.47 Å [cuboctahedron]", "In1": "1 Sn at 3.20 Å, 7 In at 3.20 to 3.55 Å and 2 Mg at 3.28 Å", "In2": "3 Mg (2 at 3.01 and 1 at 3.12 Å), 1 Sn at 3.05 Å and 6 In (2 at 3.11, 3 at 3.20 and 1 at 3.23 Å)", "In3": "4 Mg (1 at 3.06, 2 at 3.19 and 1 at 3.27 Å) and 7 In at 3.11 to 3.55 Å", "In4": "5 In (1 at 2.96, 2 at 3.20 and 2 at 3.43 Å), 2 Sn at 3.12 Å and 1 Mg at 3.28 Å", "Sn": "8 In (2 at 3.05, 4 at 3.12 and 2 at 3.20 Å)"}, "lowest_mixture_of_other_formulas": [{"formula": "In", "space_group": "Cmce", "share_of_atoms": 0.727, "formation_energy_eV_per_atom": -0.019, "lies_below_the_elements_reference": true, "structure_is_by_analogy": true}, {"formula": "Mg2Sn", "space_group": "Fm-3m", "share_of_atoms": 0.273, "formation_energy_eV_per_atom": -0.26, "structure_is_from": "the Materials Project"}], "energy_above_that_mixture_meV_per_atom": 67}, "notes_on_the_results": {"notes": ["DFT reaches this structure both by itself and after a learned potential has taken the relaxation's first steps. No distortion of lower symmetry was looked for, except any that an order of spins or orbitals brings, so the crystal may be unstable against one.", "The values with spin–orbit coupling rest on a further run, with no atom moved. All the others leave it out. The coupling's change in the states at the Fermi level is only rough, above all near a band's edge, since its tetrahedra aren't corrected for the bands' curvature.", "The crystal's relaxation moved far from the starting structure.", "No moments survive from a start with parallel spins."]}, "run_times": {"relaxation_and_ground_state": ["The learned potential PET-MAD, first guess at the structure, which DFT may not use (11 atoms): 16 s on 4 vCPUs (Intel Xeon).", "r²SCAN single point, 4 runs (11 atoms): from 9 s (36 k-points, spin-polarised) to 25 s (120 k-points, light settings) on 4 vCPUs, summing to 81 s.", "r²SCAN single point, 4 runs (11 atoms): from 7 s (120 k-points, spin-polarised, light settings) to 18 s (336 k-points) on 16 vCPUs (Intel Xeon), summing to 53 s.", "r²SCAN relaxation, 6 runs (11 atoms): from 7 s (64 k-points, 5 steps) to 63 s (336 k-points, 13 steps) on 16 vCPUs (Intel Xeon), summing to 3.2 min.", "r²SCAN single point with band energies (11 atoms, 160 k-points, bands at 214 k-points): 20 s on 16 vCPUs (Intel Xeon).", "r²SCAN single point with density of states (11 atoms, 100 k-points, 800-point k-mesh for the density of states): 14 s on 16 vCPUs (Intel Xeon).", "r²SCAN+SOC single point with density of states (11 atoms, 100 k-points, 800-point k-mesh for the density of states): 90 s on 16 vCPUs (Intel Xeon).", "Together these used 1.8 vCPU-hours."]}}